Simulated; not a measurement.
{"material": "amorphous Si₁O₀.₈N₀.₈ on monolayer WS₂", "family": "amorphous insulators on monolayer channels", "design": {"channel": "WS2", "host": "Si", "guest": null, "share": 0.5, "nitrogen": 0.5}, "what": "one periodic stack of amorphous Si₁O₀.₈N₀.₈ and monolayer WS₂, with two interfaces", "formula": "W12H8N44O44S24Si53", "method": "A stack is periodic, with one perfect trigonal prismatic sheet of 12 formula units between the two faces of a film of the insulator. The film was melted and quenched alone by the learned potential PET-MAD, with every mass set to 25 u, and four hydrogens on each face, which extra anions balance (two H₂O in an oxide). Restraints kept it within 21 Å, the anions apart, and each hydrogen on an anion near its face. That potential, with D3's dispersion, laid the sheet on the film and set the stack's height. Then r²SCAN+rVV10 relaxed its atoms for up to about eight steps at Γ, and r²SCAN at one other k-point lined up the sheet and the film's middle by the potentials at their atoms. The insulator's edges are medians over 5 cells of the glass alone, which PET-MAD quenched and r²SCAN relaxed. They are from PBE0 with 1/ε∞ of exact exchange, in one snapshot of PET-MAD's zero-point and 300 K vibrations. The sheet is cut from the 2H crystal, as r²SCAN+rVV10 relaxes that. Its edges are the free sheet's in HSE06, each moved as spin–orbit coupling moves r²SCAN's. The code is our DFT code, but for the crystal, the spin–orbit shifts and the glass's ε∞, which are VASP's.", "check_against_measurements": {"summary": "This method failed its check, against 20 barriers for holes by photoemission on MoS₂ and WS₂ of one or more layers. A change of insulator was 1.31 eV off (root mean square), where 0.5 was allowed and predicting no change gives 1.28. The values were 1.0 eV off, and the worst, one each of TiO₂ and ZnO, 2.5 eV. Three changes of channel on silica were 0.95 eV off, against 0.57. Six conduction edges by internal photoemission were from 0.4 eV too low to 1.4 eV too high. These figures are from before hydrogen was tethered to the anions in the melt. The channel's gap, which the barrier for electrons subtracts, is unchecked, as are the density, the permittivity and the bonds.", "properties": {}}, "caveats": ["The barriers rest on the dipoles of the film's faces, which the potential and the assumed amount of hydrogen set, and the standard errors leave that out. The potential feels no long-range field, and nothing keeps a film unpolarised. So a stack's barriers are for the film's middle, between faces whose own can differ by 2 eV. An insulator that is grown on a sheet may meet it quite differently, and its screening of the sheet's gap isn't included.", "A stack has a gap if r²SCAN gives it over 0.3 eV at its one k-point. The others are averaged in, and the mean is unsound if they are the majority.", "By our own rule, a cell is partly crystallised if its cations' strongest Bragg peak is over half a perfect crystal's. Glassy ones have 0.15 to 0.4 of it, and some lie between.", "The hybrid's gaps of these glasses can miss those of real films by about 2 eV either way. Silica's is 9.9 eV against a measured 8.9 (Afanas'ev and Stesmans, 2000).", "The quick quench leaves defects in some films, such as molecules of water, or silicon with under four anions."], "against_photoemission": "This very pair wasn't compared. In the check's SiO₂ on monolayer WS₂, the barrier for holes is 0.97 eV above one group's measured value. In the check's SiO₂ on multilayer WS₂, the insulator's conduction edge over the channel's valence edge is 0.59 eV above one group's measured value, and the barrier for holes is 0.85 eV above one group's measured value. Nitrogen moves the valence edge, and this design may miss by another amount.", "this_stack": {"electron_barrier_ev": 1.83, "hole_barrier_ev": 2.508, "r2scan_gap_at_one_k_point_ev": 0.149}, "mean_of_all_stacks": {"electron_barrier_ev": 2.392, "hole_barrier_ev": 1.946, "percent_with_a_gap": 81.25}, "partly_crystallised": false, "strongest_bragg_peak_of_the_cations": 0.228, "closest_pair_across_without_hydrogen": {"atoms": "S–N", "angstrom": 3.0}, "hydrogens_on_no_anion": 0, "oxygens_with_two_or_more_hydrogens": 0, "silicons_with_under_four_anions": 4, "quench_ps": 14.1, "structure_from_learned_potential": {"lattice_angstrom": [[10.97, 0.0, 0.0], [-5.485, 9.5, 0.0], [0.0, 0.0, 25.958]], "sites_fractional": [["W", 0.1578, 0.6514, 0.0494], ["S", 0.8246, 0.3184, 0.9888], ["S", 0.8237, 0.3175, 0.1091], ["W", 0.3239, 0.9843, 0.0496], ["S", 0.9912, 0.6521, 0.9895], ["S", 0.9909, 0.6494, 0.1099], ["W", 0.1574, 0.1512, 0.0504], ["S", 0.8253, 0.8183, 0.9898], ["S", 0.8223, 0.8176, 0.1103], ["W", 0.3246, 0.4849, 0.0492], ["S", 0.9915, 0.1509, 0.9894], ["S", 0.9905, 0.1523, 0.1097], ["W", 0.4909, 0.8181, 0.049], ["S", 0.1581, 0.4851, 0.9891], ["S", 0.1581, 0.4847, 0.1093], ["W", 0.4909, 0.3178, 0.049], ["S", 0.1547, 0.9829, 0.9923], ["S", 0.1583, 0.9852, 0.1112], ["W", 0.6573, 0.6513, 0.0493], ["S", 0.3234, 0.3171, 0.9892], ["S", 0.326, 0.3195, 0.1096], ["W", 0.8237, 0.9846, 0.0496], ["S", 0.4908, 0.6512, 0.9888], ["S", 0.4906, 0.6516, 0.1094], ["W", 0.6575, 0.1507, 0.0488], ["S", 0.3233, 0.8177, 0.989], ["S", 0.3245, 0.8186, 0.1093], ["W", 0.8242, 0.4843, 0.0493], ["S", 0.4896, 0.1505, 0.9886], ["S", 0.492, 0.1518, 0.1089], ["W", 0.9899, 0.8172, 0.051], ["S", 0.658, 0.4846, 0.9888], ["S", 0.6571, 0.4844, 0.1089], ["W", 0.9907, 0.3178, 0.0492], ["S", 0.6577, 0.9843, 0.9887], ["S", 0.6567, 0.9851, 0.1094], ["N", 0.0208, 0.4903, 0.3525], ["N", 0.6244, 0.0649, 0.8041], ["O", 0.0011, 0.6274, 0.6488], ["O", 0.8764, 0.0477, 0.4893], ["Si", 0.391, 0.0419, 0.7026], ["N", 0.0409, 0.8993, 0.6416], ["Si", 0.8671, 0.2411, 0.5943], ["O", 0.6517, 0.8628, 0.5411], ["Si", 0.7583, 0.0195, 0.7901], ["O", 0.1521, 0.8565, 0.8109], ["O", 0.5686, 0.0981, 0.3533], ["O", 0.8988, 0.2875, 0.2754], ["N", 0.5173, 0.565, 0.8117], ["Si", 0.8456, 0.4325, 0.827], ["Si", 0.1537, 0.2739, 0.5757], ["Si", 0.7507, 0.4904, 0.2624], ["Si", 0.4819, 0.6889, 0.3657], ["N", 0.528, 0.852, 0.39], ["Si", 0.5127, 0.7395, 0.6572], ["O", 0.2778, 0.4772, 0.74], ["Si", 0.3327, 0.4291, 0.7926], ["O", 0.3125, 0.6521, 0.3753], ["O", 0.2739, 0.426, 0.596], ["O", 0.6381, 0.116, 0.2429], ["O", 0.0841, 0.5378, 0.2466], ["O", 0.8413, 0.9717, 0.6315], ["Si", 0.285, 0.837, 0.5953], ["O", 0.0008, 0.349, 0.7619], ["N", 0.4711, 0.3751, 0.5525], ["N", 0.1819, 0.4202, 0.3195], ["O", 0.1645, 0.4391, 0.4348], ["N", 0.2982, 0.1404, 0.6898], ["Si", 0.2813, 0.9687, 0.8471], ["Si", 0.75, 0.024, 0.6674], ["Si", 0.5752, 0.6169, 0.4592], ["Si", 0.7882, 0.8837, 0.5097], ["N", 0.7984, 0.6955, 0.652], ["N", 0.9771, 0.6311, 0.5063], ["O", 0.3153, 0.3304, 0.4238], ["Si", 0.6125, 0.3997, 0.5151], ["N", 0.4041, 0.9704, 0.4506], ["O", 0.8561, 0.5762, 0.3086], ["N", 0.2005, 0.2765, 0.5132], ["O", 0.2141, 0.6661, 0.5976], ["Si", 0.4609, 0.911, 0.8054], ["Si", 0.5916, 0.4642, 0.7903], ["O", 0.3312, 0.7153, 0.225], ["Si", 0.4274, 0.5118, 0.5654], ["Si", 0.0387, 0.4259, 0.2937], ["N", 0.5181, 0.5704, 0.3964], ["O", 0.772, 0.8074, 0.2945], ["N", 0.9377, 0.5978, 0.821], ["O", 0.7052, 0.5556, 0.7445], ["Si", 0.3358, 0.9556, 0.5121], ["O", 0.6557, 0.3327, 0.2872], ["N", 0.7357, 0.1301, 0.5513], ["N", 0.5366, 0.1981, 0.7238], ["O", 0.1988, 0.7225, 0.4361], ["O", 0.7017, 0.8521, 0.8069], ["Si", 0.1663, 0.4975, 0.3773], ["Si", 0.274, 0.409, 0.4682], ["N", 0.6268, 0.5383, 0.2482], ["Si", 0.8782, 0.8535, 0.6168], ["O", 0.7566, 0.0508, 0.328], ["Si", 0.2082, 0.0333, 0.6405], ["O", 0.9967, 0.2056, 0.591], ["Si", 0.4094, 0.0646, 0.3452], ["Si", 0.5474, 0.1917, 0.2554], ["Si", 0.9649, 0.7388, 0.6743], ["O", 0.6545, 0.5359, 0.4796], ["O", 0.3476, 0.4279, 0.2303], ["Si", 0.897, 0.463, 0.5289], ["N", 0.3397, 0.1132, 0.5019], ["O", 0.534, 0.4298, 0.6703], ["Si", 0.3525, 0.8324, 0.4061], ["N", 0.1941, 0.0165, 0.8901], ["Si", 0.8098, 0.1532, 0.4894], ["Si", 0.6532, 0.025, 0.3771], ["O", 0.0952, 0.454, 0.6699], ["Si", 0.6538, 0.5919, 0.6902], ["N", 0.9124, 0.1148, 0.8243], ["N", 0.4053, 0.1249, 0.8211], ["N", 0.4193, 0.5544, 0.4986], ["Si", 0.439, 0.1432, 0.4475], ["O", 0.9455, 0.6606, 0.4002], ["N", 0.7687, 0.0186, 0.7278], ["Si", 0.0598, 0.7077, 0.7817], ["N", 0.5956, 0.2758, 0.4696], ["O", 0.8266, 0.4914, 0.2094], ["Si", 0.0725, 0.5425, 0.6256], ["O", 0.9962, 0.7584, 0.7338], ["N", 0.7267, 0.129, 0.4304], ["Si", 0.4193, 0.3512, 0.3765], ["O", 0.9107, 0.3411, 0.8504], ["Si", 0.3187, 0.2251, 0.5361], ["N", 0.3123, 0.954, 0.6437], ["Si", 0.8926, 0.5293, 0.3627], ["N", 0.4412, 0.7577, 0.7808], ["Si", 0.5665, 0.1854, 0.7908], ["O", 0.7616, 0.3921, 0.3884], ["O", 0.3602, 0.7106, 0.6776], ["Si", 0.0498, 0.7142, 0.4483], ["Si", 0.0188, 0.8029, 0.5267], ["N", 0.3727, 0.92, 0.7451], ["Si", 0.7796, 0.1196, 0.2703], ["N", 0.4322, 0.9177, 0.5551], ["Si", 0.4469, 0.2906, 0.7089], ["N", 0.6696, 0.3601, 0.8137], ["N", 0.8762, 0.3406, 0.4819], ["N", 0.8328, 0.0344, 0.2317], ["N", 0.3778, 0.8917, 0.8614], ["O", 0.0581, 0.8614, 0.4665], ["Si", 0.7412, 0.2935, 0.4376], ["O", 0.7068, 0.7786, 0.4615], ["N", 0.891, 0.8395, 0.5495], ["O", 0.7973, 0.1865, 0.6493], ["O", 0.5094, 0.6408, 0.6063], ["N", 0.5839, 0.695, 0.7081], ["Si", 0.5706, 0.719, 0.7775], ["O", 0.3052, 0.8986, 0.3575], ["Si", 0.0216, 0.2937, 0.8201], ["Si", 0.1777, 0.7076, 0.2275], ["O", 0.7434, 0.4318, 0.5509], ["Si", 0.3271, 0.7501, 0.7347], ["N", 0.5901, 0.9138, 0.636], ["N", 0.4079, 0.1878, 0.3867], ["O", 0.482, 0.2651, 0.2158], ["N", 0.9607, 0.4199, 0.5817], ["O", 0.3998, 0.0883, 0.2846], ["O", 0.2149, 0.1536, 0.5905], ["Si", 0.6005, 0.9598, 0.5715], ["N", 0.1555, 0.6391, 0.7497], ["Si", 0.129, 0.4762, 0.7316], ["N", 0.4022, 0.3629, 0.3126], ["Si", 0.635, 0.6768, 0.2798], ["N", 0.1927, 0.3511, 0.8315], ["N", 0.4742, 0.6433, 0.3012], ["N", 0.4237, 0.3455, 0.767], ["Si", 0.3361, 0.4698, 0.2907], ["Si", 0.4652, 0.3837, 0.2478], ["N", 0.1857, 0.8698, 0.5512], ["H", 0.8414, 0.9534, 0.2467], ["H", 0.4105, 0.802, 0.2129], ["H", 0.8636, 0.0602, 0.1949], ["H", 0.9117, 0.486, 0.2122], ["H", 0.9641, 0.0603, 0.8271], ["H", 0.0886, 0.9552, 0.8922], ["H", 0.2237, 0.1191, 0.8943], ["H", 0.3686, 0.1903, 0.8111]]}, "structure_after_r2scan": {"lattice_angstrom": [[10.97, 0.0, 0.0], [-5.485, 9.5, 0.0], [0.0, 0.0, 25.958]], "sites_fractional": [["W", 0.1467, 0.6018, 0.0467], ["S", 0.8127, 0.2687, 0.9863], ["S", 0.813, 0.2686, 0.1075], ["W", 0.3132, 0.9351, 0.0474], ["S", 0.9794, 0.6023, 0.9866], ["S", 0.9806, 0.6009, 0.1073], ["W", 0.1464, 0.1017, 0.0474], ["S", 0.8137, 0.7687, 0.9868], ["S", 0.8116, 0.7684, 0.108], ["W", 0.313, 0.4356, 0.0469], ["S", 0.9799, 0.1018, 0.9866], ["S", 0.9794, 0.1025, 0.1072], ["W", 0.4799, 0.7686, 0.0465], ["S", 0.1464, 0.4353, 0.9862], ["S", 0.1464, 0.4352, 0.1074], ["W", 0.4796, 0.2685, 0.0471], ["S", 0.1449, 0.9326, 0.9885], ["S", 0.1466, 0.9354, 0.1083], ["W", 0.646, 0.602, 0.0469], ["S", 0.313, 0.2685, 0.9868], ["S", 0.3133, 0.2692, 0.1075], ["W", 0.8126, 0.9352, 0.047], ["S", 0.4796, 0.6018, 0.9862], ["S", 0.4796, 0.6022, 0.1074], ["W", 0.6463, 0.1019, 0.0468], ["S", 0.3128, 0.7689, 0.9863], ["S", 0.3137, 0.7684, 0.1071], ["W", 0.8128, 0.435, 0.047], ["S", 0.4789, 0.1015, 0.9865], ["S", 0.4804, 0.1023, 0.1076], ["W", 0.9789, 0.7677, 0.0481], ["S", 0.6462, 0.4351, 0.9864], ["S", 0.646, 0.4354, 0.1071], ["W", 0.9796, 0.269, 0.0467], ["S", 0.6466, 0.9355, 0.9861], ["S", 0.6457, 0.9352, 0.1073], ["N", 0.0219, 0.4926, 0.3518], ["N", 0.6257, 0.0797, 0.8041], ["O", 0.0008, 0.6361, 0.6506], ["O", 0.8783, 0.061, 0.4894], ["Si", 0.392, 0.0554, 0.7023], ["N", 0.0441, 0.91, 0.6414], ["Si", 0.8694, 0.2547, 0.5947], ["O", 0.6551, 0.8757, 0.5421], ["Si", 0.7616, 0.0338, 0.7923], ["O", 0.162, 0.8597, 0.812], ["O", 0.571, 0.1081, 0.3537], ["O", 0.9072, 0.2879, 0.2739], ["N", 0.5199, 0.5792, 0.812], ["Si", 0.8472, 0.4471, 0.8283], ["Si", 0.1552, 0.2871, 0.576], ["Si", 0.7569, 0.4972, 0.2617], ["Si", 0.4858, 0.7008, 0.3662], ["N", 0.5298, 0.8632, 0.391], ["Si", 0.5163, 0.7536, 0.658], ["O", 0.2817, 0.49, 0.74], ["Si", 0.336, 0.4439, 0.7932], ["O", 0.3153, 0.664, 0.3746], ["O", 0.2755, 0.4389, 0.5964], ["O", 0.6427, 0.1239, 0.2433], ["O", 0.0815, 0.5412, 0.2457], ["O", 0.8476, 0.9853, 0.6361], ["Si", 0.2874, 0.8502, 0.5954], ["O", 0.0041, 0.3567, 0.7612], ["N", 0.4726, 0.3868, 0.5534], ["N", 0.1907, 0.4341, 0.3183], ["O", 0.17, 0.4495, 0.4338], ["N", 0.3002, 0.1542, 0.6897], ["Si", 0.2775, 0.9894, 0.846], ["Si", 0.752, 0.0389, 0.6681], ["Si", 0.5773, 0.6294, 0.46], ["Si", 0.7904, 0.8968, 0.5097], ["N", 0.8008, 0.7087, 0.6528], ["N", 0.9792, 0.6443, 0.5064], ["O", 0.3241, 0.3411, 0.4264], ["Si", 0.6145, 0.4121, 0.5158], ["N", 0.4051, 0.9828, 0.4508], ["O", 0.8657, 0.5842, 0.307], ["N", 0.2023, 0.2888, 0.5137], ["O", 0.2159, 0.6793, 0.5986], ["Si", 0.4624, 0.927, 0.8035], ["Si", 0.5952, 0.4798, 0.7908], ["O", 0.3293, 0.7248, 0.2344], ["Si", 0.43, 0.5244, 0.5662], ["Si", 0.0425, 0.4299, 0.2928], ["N", 0.5194, 0.5803, 0.3973], ["O", 0.7826, 0.8108, 0.3039], ["N", 0.9361, 0.612, 0.8212], ["O", 0.708, 0.5683, 0.7448], ["Si", 0.3391, 0.9694, 0.5122], ["O", 0.6611, 0.3412, 0.2881], ["N", 0.7383, 0.1432, 0.5518], ["N", 0.538, 0.2114, 0.7238], ["O", 0.2026, 0.7342, 0.4369], ["O", 0.7021, 0.8669, 0.8081], ["Si", 0.1713, 0.5077, 0.3762], ["Si", 0.2783, 0.4214, 0.4685], ["N", 0.6369, 0.5504, 0.2497], ["Si", 0.8813, 0.8669, 0.6176], ["O", 0.7582, 0.0582, 0.3291], ["Si", 0.2104, 0.0466, 0.6404], ["O", 0.9985, 0.2178, 0.5917], ["Si", 0.4124, 0.076, 0.345], ["Si", 0.5536, 0.2017, 0.2553], ["Si", 0.9672, 0.7507, 0.6747], ["O", 0.6583, 0.5518, 0.4821], ["O", 0.358, 0.442, 0.2296], ["Si", 0.8994, 0.4762, 0.5291], ["N", 0.3411, 0.1259, 0.5018], ["O", 0.5345, 0.4442, 0.6713], ["Si", 0.3552, 0.8443, 0.4063], ["N", 0.1776, 0.0376, 0.88], ["Si", 0.8115, 0.1665, 0.4896], ["Si", 0.6556, 0.0357, 0.3779], ["O", 0.0984, 0.4641, 0.6696], ["Si", 0.656, 0.6061, 0.691], ["N", 0.9166, 0.1289, 0.825], ["N", 0.4074, 0.1431, 0.8207], ["N", 0.4217, 0.5668, 0.4995], ["Si", 0.4404, 0.1564, 0.4471], ["O", 0.9534, 0.6718, 0.3988], ["N", 0.7636, 0.0377, 0.7296], ["Si", 0.0601, 0.7161, 0.7813], ["N", 0.5972, 0.2899, 0.4695], ["O", 0.8251, 0.4882, 0.2082], ["Si", 0.0744, 0.5542, 0.6261], ["O", 0.0012, 0.7739, 0.7344], ["N", 0.7293, 0.1425, 0.4306], ["Si", 0.4246, 0.366, 0.3769], ["O", 0.9146, 0.3564, 0.8496], ["Si", 0.3205, 0.2376, 0.5363], ["N", 0.3146, 0.9675, 0.644], ["Si", 0.8985, 0.5385, 0.3619], ["N", 0.4388, 0.7696, 0.783], ["Si", 0.5699, 0.2033, 0.7902], ["O", 0.7643, 0.406, 0.3885], ["O", 0.3639, 0.7244, 0.6785], ["Si", 0.0529, 0.7257, 0.4482], ["Si", 0.0216, 0.8167, 0.5265], ["N", 0.3751, 0.933, 0.7447], ["Si", 0.7808, 0.1221, 0.2706], ["N", 0.4351, 0.931, 0.5557], ["Si", 0.4479, 0.3042, 0.7093], ["N", 0.6706, 0.3746, 0.8148], ["N", 0.8773, 0.353, 0.4823], ["N", 0.8202, 0.0224, 0.2335], ["N", 0.3904, 0.9273, 0.8616], ["O", 0.0596, 0.8728, 0.466], ["Si", 0.7431, 0.3069, 0.4377], ["O", 0.7086, 0.7921, 0.4616], ["N", 0.8943, 0.8549, 0.5499], ["O", 0.8002, 0.201, 0.65], ["O", 0.5125, 0.6531, 0.6076], ["N", 0.588, 0.7111, 0.7096], ["Si", 0.5714, 0.7334, 0.7785], ["O", 0.3082, 0.9099, 0.3574], ["Si", 0.0263, 0.3082, 0.8203], ["Si", 0.1743, 0.7121, 0.229], ["O", 0.7458, 0.4436, 0.5515], ["Si", 0.3264, 0.7609, 0.7351], ["N", 0.5943, 0.9277, 0.6365], ["N", 0.4124, 0.2007, 0.3859], ["O", 0.4909, 0.2779, 0.2158], ["N", 0.9643, 0.4332, 0.5818], ["O", 0.4053, 0.0989, 0.2841], ["O", 0.2161, 0.1655, 0.5908], ["Si", 0.6036, 0.9733, 0.5718], ["N", 0.1549, 0.6474, 0.7493], ["Si", 0.1312, 0.4854, 0.7313], ["N", 0.41, 0.3775, 0.3125], ["Si", 0.647, 0.686, 0.2843], ["N", 0.1973, 0.3702, 0.8325], ["N", 0.4848, 0.6571, 0.3019], ["N", 0.4265, 0.3596, 0.7678], ["Si", 0.3458, 0.4856, 0.2896], ["Si", 0.4735, 0.3959, 0.2481], ["N", 0.1887, 0.8827, 0.5509], ["H", 0.8459, 0.9565, 0.2519], ["H", 0.4126, 0.8118, 0.2254], ["H", 0.8542, 0.0455, 0.1969], ["H", 0.9105, 0.4833, 0.2103], ["H", 0.9651, 0.073, 0.8329], ["H", 0.0815, 0.9659, 0.8928], ["H", 0.2151, 0.1313, 0.8977], ["H", 0.38, 0.2186, 0.8171]]}, "definitions": "The barrier for holes is the channel's valence edge less the insulator's, and that for electrons is the insulator's conduction edge less the channel's. By our own rule, the glass's valence edge passes over one filled level for every 20 anions, which in oxides usually puts it 0.2 to 0.7 eV under the highest, and with nitrogen can put it further. Its conduction edge passes over up to as many empty levels that are spread over fewer than ten atoms.", "run_times": ["r²SCAN and HSE06 on the channel in our DFT code, 2 runs (3 to 12 atoms): 22 to 28 s each on 16 vCPUs (AMD EPYC, Intel Xeon).", "melt, quench and vibrations of the glass with PET-MAD, 6 runs (125 atoms): 1,807 to 3,124 s each on 4 vCPUs (AMD EPYC).", "r²SCAN relaxation of the glass in our DFT code, 5 runs (125 atoms): 89 to 434 s each on 16 vCPUs (AMD EPYC).", "levels of the glass in our DFT code, once with HSE06 and twice with dielectric-dependent PBE0, 5 runs (125 atoms): 281 to 481 s each on 16 vCPUs (AMD EPYC, Intel Xeon).", "r²SCAN relaxation of the glass in our DFT code, with no result: 279 s on 16 vCPUs (AMD EPYC).", "melt and quench of the film with PET-MAD, 16 runs (149 atoms): 1,593 to 3,053 s each on 4 vCPUs (AMD EPYC, Intel Xeon).", "relaxation of the sheet on the film with PET-MAD and D3, 16 runs (185 atoms): 352 to 789 s each on 4 vCPUs (AMD EPYC, Intel Xeon).", "r²SCAN+rVV10 relaxation of the stack in our DFT code, 16 runs (185 atoms): 47 to 224 s each on 16 vCPUs (AMD EPYC, Intel Xeon)."]}